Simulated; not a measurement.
{"material": "amorphous In₄₉Zn₂₂Sn₁₇W₁₂ oxide", "family": "amorphous oxide semiconductors", "design": {"base": "In", "second": "Zn", "second_percent": 22, "third": "Sn", "third_percent": 17, "fourth": "W", "fourth_percent": 12}, "nominal_atomic_percent": {"In": 18.46, "O": 62.34, "Sn": 6.4, "W": 4.52, "Zn": 8.29}, "method": "The learned potential PET-MAD-S 1.6 cooled 6 melts of about 98 atoms (starting temperature 2800 to 3400 K) at 62 to 210 K/ps, with its pressure corrected to DFT's, to 45% of their starting temperature, and then to 300 K in a few ps. r²SCAN+rVV10 then relaxed each glass's atoms and volume at 0 K. Springs kept the hot anions from pairing. So fast a quench leaves more disorder than a real glass has, and the composition may really crystallise or unmix. VASP then calculated the cells in r²SCAN+rVV10 at one k-point, without spin. A cell counts as relaxed if no force is over 0.15 eV/Å. A learned potential proposes how the ions follow a strain or a field, and directions in which it slides are pinned. That can leave one cell's modulus a fifth too high. The moduli are Voigt's averages, an upper bound. Neighbours are counted within 1.32 times the cation's usual distance to its three nearest anions, and their means are over the cations. The mean bond length averages each kind of bond's median. The formation energy is from the elements' crystals and molecules, whose runs had their own cutoff and k-meshes, with no correction. The electrons' responses are plain r²SCAN's. ε∞ is from our DFT code, by perturbation theory on a 3×3×3 mesh, with the cells as VASP had relaxed them. The ions' part of κ is VASP's, with Born charges from a finite field at one k-point. The spectrum is VASP's, of independent electrons on a 3×3×3 mesh, with the empty bands raised by HSE06's shift. Tauc's line is fitted where α is 30,000 to 200,000 per cm, and no gap is given where it ends well below the cells' lowest transitions. The index is at 633 nm, from our DFT code's ε∞, with that spectrum's dispersion.", "check_against_measurements": {"summary": "Against measurements on dense films and bulk glasses of oxides and oxynitrides, this method's mean error, and its root-mean-square error in a change, were: density 1% low and 5% (45 cases); Young's modulus 18% low and 21% (29 cases); index 1% high and 3% (34 cases); dielectric constant κ 3% low and 37% (76 cases); Tauc gap 13% low and 23% (31 cases, and 1 with no value). Over amorphous materials of all sorts, they were 1% high and 2% for 50 bond lengths, and 1% high and 13% for 53 coordination numbers. No formation energy or thermal conductivity was compared. Those cases had ε∞ from VASP's finite field at one k-point, so the index and κ with our DFT code's ε∞ haven't been compared with measurements.", "properties": {"density": {"bar": "met", "least_change_taken_as_resolved": "12%"}, "Young's modulus": {"bar": "missed, with an error in a change of 21% (23% among films), against a bar of 11% and 64% for predicting no change", "least_change_taken_as_resolved": "26%"}, "refractive index": {"bar": "missed, with an error in a change of 4.1% among films, against a bar of 3.5% and 19% for predicting no change", "least_change_taken_as_resolved": "7%"}, "dielectric constant κ": {"bar": "missed, with an error in a change of 37% (45% among films), against a bar of 15% and 90% for predicting no change", "least_change_taken_as_resolved": "57%"}, "mean bond length": {"bar": "missed, with an error in a change of 2.7% among films, against a bar of 2% and 22% for predicting no change", "least_change_taken_as_resolved": "4%"}, "mean coordination number": {"bar": "missed, with an error in a change of 13% (15% among films), against a bar of 10% and 69% for predicting no change", "least_change_taken_as_resolved": "17%"}}}, "density_g_per_cm3": {"mean": 6.71, "standard_error": 0.048, "cells": 5}, "youngs_modulus_gpa": {"mean": 97.488, "standard_error": 2.799, "cells": 5}, "refractive_index": {"mean": 2.142, "standard_error": 0.011, "cells": 3}, "static_dielectric_constant": {"mean": 16.38, "standard_error": 0.806, "cells": 3}, "tauc_gap_ev": {"mean": 2.965, "standard_error": 0.061, "cells": 3}, "mean_coordination": {"mean": 5.373, "standard_error": 0.041, "cells": 5}, "mean_bond_length_angstrom": {"mean": 2.076, "standard_error": 0.004, "cells": 5}, "formation_energy_ev_per_atom": {"mean": -1.836, "standard_error": 0.006, "cells": 5}, "reuss_lower_bound_on_youngs_modulus_gpa": 85.734, "neighbours": {"In": {"O": {"number": 5.689, "median_distance_angstrom": 2.152}}, "O": {"In": {"number": 1.662, "median_distance_angstrom": 2.152}, "Sn": {"number": 0.588, "median_distance_angstrom": 2.06}, "W": {"number": 0.396, "median_distance_angstrom": 1.871}, "Zn": {"number": 0.581, "median_distance_angstrom": 2.016}}, "Sn": {"O": {"number": 5.656, "median_distance_angstrom": 2.06}}, "W": {"O": {"number": 5.304, "median_distance_angstrom": 1.871}}, "Zn": {"O": {"number": 4.475, "median_distance_angstrom": 2.016}}}, "spectrum": {"note": "Near and below the gap it includes the defect states that so fast a quench leaves.", "photon_energy_ev": [2.0, 2.5, 3.0, 3.5, 4.0, 4.5, 5.0, 5.5, 6.0], "epsilon_2": [0.0, 0.0, 0.042, 0.291, 0.812, 1.346, 2.198, 2.797, 3.099]}, "notes_on_the_results": {"remarks": ["2 of the 6 melts showed Bragg peaks at first, and ended amorphous only when cooled again, faster.", "Cell 4 gave no relaxation. The relaxation stalled.", "HSE06's highest filled and lowest empty levels at Γ, which may be a defect's, lie 2.66, 2.77, 2.81 eV apart in the cells. It puts the six levels on each side of the gap 1.12 eV further apart, on average, than r²SCAN does.", "Tauc's line is fitted to the cells' mean r²SCAN spectrum of independent electrons, raised by that much, where α is 30,000 to 200,000 cm⁻¹. α first reaches 10,000 cm⁻¹ at 3.25 eV and 100,000 cm⁻¹ at 4.30 eV.", "The cells' own indices are 2.124, 2.161, 2.141, and those cells' mean density is 6.759 g/cm³."]}, "run_times": ["r²SCAN response to a field in our DFT code, 3 runs (98 to 99 atoms): 29 to 34 s each on one H100."]}